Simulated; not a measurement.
{"formula": "CaZrO3", "space_group": "Pnma", "property": "elastic stiffness", "method": {"name": "r²SCAN, from the stresses under strains of about 1% with the atoms relaxed, at 0 K", "program": "dft", "known_error": "In our tests of r²SCAN on semiconductors and insulators without moments, the bulk modulus was typically 6% from the measured one (167 crystals), and the shear modulus 4%, mostly too high (57)."}, "notes": ["The constants are the independent ones, in Voigt's notation, with x along a and y in the plane of a and b.", "The first three moduli are a polycrystal's, as Hill's means of Reuss's and Voigt's bounds, and they give the sound speeds and the Debye temperature. The hydrostatic bulk modulus is a single crystal's, in the limit of zero pressure. The minimum conductivity is Cahill's estimate of what vibrations alone would carry in the same solid fully disordered, at high temperature, and isn't the crystal's.", "An elastically stable crystal can still have unstable vibrations.", "The remaining notes are on the crystal's structure and ground state.", "The gap in r²SCAN is typically 20 to 30% too narrow, by our tests."], "caution": "The crystal's structure or ground state is in some doubt; see the notes after the results.", "values": {"bulk_modulus_GPa": 163, "shear_modulus_GPa": 93.6, "young_modulus_GPa": 236, "poisson_ratio": 0.26, "elastically_stable": true, "elastic_constants_GPa": {"C11": 311, "C12": 91.2, "C13": 118, "C22": 293, "C23": 90.8, "C33": 269, "C44": 84.7, "C55": 97.9, "C66": 96.2}, "density_g_per_cm3": 4.62, "hydrostatic_bulk_modulus_GPa": 163, "bulk_modulus_bounds_GPa": [163, 164], "shear_modulus_bounds_GPa": [93.1, 94.0], "universal_anisotropy_index": 0.05, "bulk_over_shear_modulus": 1.75, "young_moduli_along_x_y_z_GPa": [249, 253, 212], "linear_compressibilities_along_x_y_z_per_TPa": [1.73, 2.18, 2.22], "longitudinal_sound_speed_km_per_s": 7.9, "transverse_sound_speed_km_per_s": 4.5, "mean_sound_speed_km_per_s": 5.0, "debye_temperature_K": 635, "minimum_lattice_thermal_conductivity_W_per_m_K": 1.7}, "measured": ["The measured bulk modulus is 154 GPa, from the cell's volume under pressure (quoted by Ardit, Journal of Physics and Chemistry of Solids, 2015).", "Crystals usually soften as they warm, so a modulus that is measured at room temperature tends to lie below the true one at 0 K.", "Measured: Young's modulus 180 GPa (ceramic).", "Measured: bulk modulus 154 GPa (GdFeO3-type perovskite, isothermal, from high-pressure compression).", "Measured: bulk modulus 154 GPa.", "Measured: density 4.621 g/cm³ (perovskite type, X-ray cell volume)."], "structure": {"cell": {"a": 5.77, "b": 8.013, "c": 5.579}, "sites": [["Ca", "4c", 0.0516, 0.25, 0.4861], ["Zr", "4a", 0, 0, 0], ["O", "4c", 0.4583, 0.25, 0.6079], ["O", "8d", 0.2002, 0.5573, 0.6976]], "relaxed_in": "r²SCAN", "starting_structure": "a measured one from the Crystallography Open Database"}, "ground_state": {"method": "r²SCAN", "program": "dft", "energy_above_hull_meV_per_atom": 0, "magnetic_order": "none"}, "notes_on_the_results": {"notes": ["The remaining notes are on the crystal's structure and ground state.", "Learned potentials relaxed some other structures of this formula and put them higher, and DFT didn't calculate them, so one may still be lower."]}, "run_times": {"this_property": ["r²SCAN relaxation in a fixed cell for the elastic constants, 7 runs (20 atoms, 72 k-points): from 11 s (4 steps) to 49 s (5 steps) on 16 vCPUs, summing to 3.5 min."]}}